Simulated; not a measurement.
{"formula": "Pt2CdGe", "space_group": "Pmmn", "property": "orbital make-up of the electronic states", "method": {"name": "r²SCAN, with Löwdin's projections of the states", "program": "our DFT code", "known_error": "In our tests on 61 crystals, our DFT code and VASP agreed within 0.05 eV on a centre and 1 point on a share nine times in ten, but another choice of orbitals often changes a share by 10 to 60% of itself, and typically moves a centre by 0.1 eV, or by 0.3 for an early metal's d and 0.7 for a metal's p."}, "notes": ["Our DFT code projects the states on free atoms' orbitals, made orthogonal by Löwdin's method, and our own script averages over energy, so counts and shares are approximate.", "A shell's centre is the mean energy of the middle 80% of its filled states, over all its element's atoms, and its marks are the means around their 10% and 90% points. Its count includes its share of the bonds, so a formally empty shell has one too.", "In our tests against measurement (in arXiv:1505.05245 and arXiv:2007.11150), r²SCAN put the d states of Zn and Cd 1.6 to 3.2 eV too high.", "Energies are from the Fermi level, and states are counted down to −12 eV, or −17 for Cd 4d, Ge 4s and Ge 4p. A shell may have gaps between its marks, so its centre is a mean and needn't be a level. Weight in a distant band can pull a mark far out, and the centre too.", "Densities of states are of both spins, and are converged to about 5%, except beside narrow peaks and in dips. Those at the Fermi level are averaged over about 0.1 eV, so beside a steep edge they take in its tail.", "The rest of the states lies in shells that aren't named, such as most elements' outer s, or in no orbital, as between the atoms. Most metals' empty p shells aren't projected on, so their neighbours' counts and shares take in part of that weight.", "These states are calculated without spin–orbit coupling, which would split Pt 5d."], "caution": "The crystal's structure or ground state is in some doubt; see the notes after the results.", "structure": {"origin_choice": 2, "cell": {"a": 3.776, "b": 5.527, "c": 7.037}, "sites": [["Pt", "4e", 0.25, 0.5034, 0.2106], ["Cd", "2a", 0.25, 0.25, 0.5588], ["Ge", "2b", 0.25, 0.75, 0.9075]], "relaxed_in": "r²SCAN", "starting_structure": "a guess, made by putting other elements into another crystal's structure, and relaxing or resizing it with learned potentials"}, "values": {"filled_shells": {"Pt 5d": {"electrons_per_atom": 9.1, "centre_eV": -3.62, "lower_mark_eV": -5.8, "upper_mark_eV": -2.0}, "Cd 4d": {"electrons_per_atom": 10.0, "centre_eV": -8.85, "lower_mark_eV": -9.1, "upper_mark_eV": -8.4}, "Ge 4s": {"electrons_per_atom": 1.5, "centre_eV": -9.29, "lower_mark_eV": -11.3, "upper_mark_eV": -2.0}, "Ge 4p": {"electrons_per_atom": 2.7, "centre_eV": -4.63, "lower_mark_eV": -7.1, "upper_mark_eV": -1.0}}, "states_at_the_fermi_level_per_eV_per_atom": 0.28, "mean_states_per_eV_per_atom_in_ranges_from_the_fermi_level": {"−1.5 to 0 eV": 0.29, "−0.3 to 0 eV": 0.3, "0 to 0.3 eV": 0.28, "0 to 1.5 eV": 0.36}, "shares_at_the_fermi_level_percent": {"Pt 5d": 31, "Ge 4p": 30, "Ge 4s": 7, "Cd 4d": 1, "the rest": 32}, "states_at_the_fermi_level_per_eV_per_atom_of_its_element": {"Pt 5d": 0.17, "Cd 4d": 0.008, "Ge 4s": 0.076, "Ge 4p": 0.33}}, "ground_state": {"method": "r²SCAN", "program": "our DFT code", "energy_above_hull_meV_per_atom": 0, "magnetic_order": "none"}, "notes_on_the_results": {"notes": ["Within 1.5 eV of the Fermi level the density of states, per eV and atom and averaged over about 0.1 eV, is highest (0.47) at +0.95 eV. Within 1.5 eV of the Fermi level it is lowest (0.23) at −0.45 eV.", "The remaining notes are on the crystal's structure and ground state.", "Learned potentials relaxed some other structures of this formula and put them higher, and DFT didn't calculate them, so one may still be lower."]}, "run_times": {"this_property": ["Our DFT code, r²SCAN single point with density of states (8 atoms, 350 k-points, 2,040-point k-mesh for the density of states): 30 s on 16 vCPUs (AMD EPYC)."]}}